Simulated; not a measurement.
{"formula": "Ta2O5", "space_group": "C2/c", "property": "point defect", "of": {"defect": "Cr on Ta's site"}, "method": {"name": "HSE06 supercell at one k-point, with the atoms relaxed from where r²SCAN left them after a search in PBEsol, and corrected for its size, with r²SCAN's changes of energy in a larger supercell of 168 atoms", "program": "VASP 6.6.1, with our DFT code for the band gap and the permittivities, and pydefect 0.10.1 for the correction", "known_error": "Twelve levels of V to Ni in five semiconductors, none an oxide or halide, lay 0.2 eV too near the valence band on average and up to 0.75; those tests had no larger supercell and no relaxation in the hybrid. This method failed a later check on 3d metals on a host atom's site, though it would have passed without the cases in Ge. It missed 10 of 29 measured levels, and we allowed at most a fifth. With each missed one put at a band edge, it was off by 22% of the gap on average, and a guess of mid-gap by 22%. That leaves out 16 more, which it hadn't settled or hadn't been run for. Of the 14 in hosts other than Ge it missed 1, and was off by 9%, against that guess's 22%."}, "notes": ["Charges from +1 to −3 were calculated, in a supercell of 70 atoms whose images lie 9.7 Å apart. There, at one mean-value k-point, away from Γ, VASP relaxed 50 defect structures with PBEsol, and then, with r²SCAN, the best at each charge that the defect held. A relaxation stops, often at its first step in the second functional, once it is predicted to gain under 4 meV more in the first or 8 meV in the second, and that gain is counted. One that runs out of steps may have up to 50 meV left. The size correction (after Kumagai and Oba) uses a static permittivity of 20 to 47 by axis.", "Only the nearest neighbours are listed, so longer bonds may be left out.", "In such a compound of Ta, HSE06's gap may be too wide as well as too narrow, and the levels' depths err with it.", "The remaining notes are on the crystal's structure and ground state.", "In a wide-gap oxide of Ti, V, Nb, Ta, Mo or W, the gap in r²SCAN is typically 0 to 15% below the measured edge of absorption, by our tests."], "caution": "Some of these results are doubtful; see the notes after them.", "values": {"host_band_gap_eV": 4.7, "stable_charges": [1, 0, -1, -2], "transition_levels": [{"charges": "+1/0", "above_valence_band_eV": 1.02, "below_conduction_band_eV": 3.68}, {"charges": "0/-1", "above_valence_band_eV": 1.59, "below_conduction_band_eV": 3.11}, {"charges": "-1/-2", "above_valence_band_eV": 1.93, "below_conduction_band_eV": 2.77}], "capture_of_a_carrier": {"charge_before": -1, "captures": "electron", "zero_phonon_line_eV": 2.77, "relaxation_energy_eV": 1.21, "mean_phonon_energy_meV": 87, "huang_rhys_factor": 13.9, "classical_barrier_to_nonradiative_capture_eV": 0.5, "emission_peak_if_radiative_eV": 1.56, "emission_width_at_300_K_eV": 0.79}}, "structure": {"cell": {"a": 12.82, "b": 4.867, "c": 5.534, "beta": 103.83}, "sites": [["Ta", "8f", 0.1403, 0.2463, 0.2653], ["O", "4e", 0, 0.1032, 0.25], ["O", "8f", 0.1103, 0.4452, 0.975], ["O", "8f", 0.2049, 0.0707, 0.6276]], "relaxed_in": "r²SCAN", "starting_structure": "a calculated one from the Open Quantum Materials Database"}, "ground_state": {"method": "r²SCAN", "program": "our DFT code", "energy_above_hull_meV_per_atom": 0, "magnetic_order": "none"}, "notes_on_the_results": {"notes": ["VASP then relaxed the perfect cell and six of the defect's structures in HSE06, on the same lattice. The perfect cell's atoms moved by up to 0.04 Å, which gained 0.08 eV, and the defect's structures were given the same moves beforehand. The valence-band top is the perfect cell's highest level, moved by r²SCAN's step from its k-point to the true top. The gap of 4.70 eV is HSE06's by our DFT code on r²SCAN's structure, plus the 0.01 eV by which relaxing widened it at the cell's k-point. These values leave out spin–orbit coupling, which narrows the ground state's gap by 0.04 eV.", "With r²SCAN, VASP also relaxed the states that are stable or nearly so in a larger supercell, of 168 atoms whose images lie 12.8 Å apart, and corrected them likewise. That changed their energies by +0.01 eV at +1, +0.01 eV at 0, +0.05 eV at −1 and +0.12 eV at −2. HSE06 wasn't run in that cell, and its energies at those charges are given the same changes.", "As the Fermi level rises through the gap, the defect's charge goes from +1 to 0, then −1, then −2. (+1/0) lies 1.02 eV above the valence-band top and 3.68 eV below the conduction-band bottom. (0/−1) lies 1.59 eV above the valence-band top and 3.11 eV below the conduction-band bottom. (−1/−2) lies 1.93 eV above the valence-band top and 2.77 eV below the conduction-band bottom.", "Counting from the valence-band top, the study from r²SCAN's energies, in HSE06's gap of 4.69 eV on r²SCAN's structure, has (+1/0) at 1.59 eV; (0/−1) at 2.04 eV; (−1/−2) at 2.26 eV.", "At a charge of +1, it has 6 O at 1.57 to 2.21 Å, where Ta had 6 O at 1.83 to 2.15 Å. At a charge of 0, with one unpaired electron and 77% of the atoms' spin on one Cr, it has 6 O at 1.57 to 2.12 Å, where Ta had 6 O at 1.83 to 2.15 Å. At a charge of −1, with two unpaired electrons and 88% of the atoms' spin on one Cr, it has 6 O at 1.72 to 2.09 Å, where Ta had 6 O at 1.83 to 2.15 Å. At a charge of −2, with three unpaired electrons and 95% of the atoms' spin on one Cr, it has 6 O at 1.89 to 2.07 Å, where Ta had 6 O at 1.83 to 2.15 Å.", "The defect's own relaxation in HSE06 gained 0.07 eV at +1, 0.05 eV at 0, 0.02 eV at −1, 0.02 eV at −2 and 0.18 eV at −3.", "At a charge of −1 the defect can capture an electron from the conduction-band bottom, which frees 2.77 eV. The atoms then move, by 2.2 amu^½ Å in mass-weighted distance, and give 1.21 eV to phonons, so the emission peaks at 1.56 eV. Of that relaxation, 0.34 eV is the correction for the cell's size, mostly for the ions' polarisation beyond it. The motion and its forces are only those within the cell. By the forces that set off that motion, the phonons' mean energy is 87 meV, and so the Huang–Rhys factor is 14. That makes the band 0.77 eV wide at half its height in the cold, and 0.79 eV at 300 K. The two states' parabolas cross 0.50 eV up, which is the classical barrier to capture without light. Any error in HSE06's gap passes into these energies. Stiff modes rule the phonons' mean energy, so the Huang–Rhys factor is a lower bound. This isn't the light of a transition within Cr's own d or f shells, which wasn't calculated. In our one test, HSE06 put the emission of C in GaN 0.6 eV too low.", "At a charge of −1 at least one starting structure didn't settle, or rearranged the whole cell, and is left out. Where Cr has a partly filled d or f shell, its levels are less sure, since its starting structures and spins come from semilocal functionals, and a hybrid too can misplace such a shell.", "These further numbers aren't settled. Another state at a charge of −3 isn't counted, since some of the charge is in a band. If it is counted, then by HSE06's own states, at +1, 0, −1, −2 and −3, (−2/−3) lies 0.20 eV below the conduction-band bottom. The energy of so spread an electron depends on the cell. At its one k-point, the perfect crystal's lowest empty level lies 0.10 eV above the conduction-band bottom, and the electron gains up to 0.16 eV by exchange with itself.", "The functionals r²SCAN and HSE06 agree that this defect can turn positive (a donor level) or negative (an acceptor level), and that it is stable at a charge of +1, 0, −1 and −2. A level counts here however deep it is, and needn't dope the crystal. Of the levels that can be compared, (+1/0) differs most: r²SCAN and HSE06 put it 34% and 22% of the way up their gaps, and differ by 12% of the gap. These results aren't independent: the hybrid starts from r²SCAN's structures and spins and tries no other charge, and r²SCAN takes HSE06's band edges. The defect wasn't calculated in DD-RSH-CAM.", "Across a series of dopants on Ta's site in this crystal, r²SCAN, HSE06 and DD-RSH-CAM mostly agree on the trend of the levels that all three give as values. Among 12 dopants, 37 pairs of those levels have the same charges and lie at least 5% of the gap apart in some functional, and all three put 31 of these pairs in the same order. That leaves out any level that one of them doesn't settle, on which they may agree less. On whether a dopant can turn positive, negative, both or neither anywhere in the gap, they agree for 11 of the 12 whose stable charges all three give."]}, "run_times": {"this_property": ["Our DFT code, r²SCAN single point (14 atoms, 60 k-points): 4 s on 4 vCPUs (AMD EPYC).", "Our DFT code, HSE06 single point with band energies (14 atoms, 36 k-points, bands at 7 k-points): 61 s on 16 vCPUs (AMD EPYC).", "Our DFT code, r²SCAN single point with band energies (14 atoms, 120 k-points, bands at 4 k-points): 8 s on 4 vCPUs (AMD EPYC).", "Our DFT code, r²SCAN DFPT Γ-point phonons, permittivity and Born charges with their ground state (14 atoms, 60 k-points, further k-points of its own for the field's response): 23 s on 16 vCPUs (AMD EPYC).", "pydefect, finite-size charge corrections, 57 runs: 2 to 4 s each on 4 vCPUs, summing to 2.1 min.", "Its runs, timed or not, include those on the perfect crystal, and the semilocal search for the defect's structures."]}}